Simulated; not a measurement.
{"material": "CaSn₀.₇₅Ti₀.₂₅O₃/K₀.₅Ag₀.₅Ta₀.₇₅Sb₀.₂₅O₃ on K₀.₅Ag₀.₅Ta₀.₇₅Sb₀.₂₅O₃(001)", "family": "junctions of perovskite oxides", "design": {"substrate": "K0.5Ag0.5Ta0.75Sb0.25O3", "face": "001", "first": "CaSn0.75Ti0.25O3", "second": "K0.5Ag0.5Ta0.75Sb0.25O3"}, "junction": "CaSn₀.₇₅Ti₀.₂₅O₃/K₀.₅Ag₀.₅Ta₀.₇₅Sb₀.₂₅O₃ on K₀.₅Ag₀.₅Ta₀.₇₅Sb₀.₂₅O₃(001)", "structure": "perovskite", "substrate": "K₀.₅Ag₀.₅Ta₀.₇₅Sb₀.₂₅O₃", "face": "(001)", "method": {"program": "dft", "version": "0.2.0 for most permittivities and relaxations of superlattices", "settings": "PAW at 520 eV. Each layer is relaxed in r²SCAN as a strained bulk crystal. Its band edges are those of a dielectric-dependent hybrid, which is PBE0 with its share of exact exchange set once to the inverse of the layer's electronic permittivity in r²SCAN. r²SCAN adds the shifts from a finer k-mesh and from spin–orbit coupling. The potentials at the atoms of an r²SCAN superlattice line up the two layers, whose middles are held while the interfaces relax, and the barriers are the mean of its two interfaces'."}, "check_against_measurements": {"summary": "The barrier for holes was compared with five measured junctions (Schafranek et al., 2011; Treske et al., 2015; Baniecki et al., 2017; Kim et al., 2019; Hoffmann et al., 2026), which are too few for a verdict. Two of the five are photoemission values that their authors think 0.3 and 0.4 eV too small, and two more junctions were left out since laboratories disagree. Its mean error was 0.58 eV in a value, more than the measured values' mean size of 0.34 eV, and 0.43 eV in a change between two junctions, which beats predicting no change (0.73 eV) only through one of the five. Two barriers calculated as 1.1 eV were measured as 0.16 and 0.30 eV, and one calculated as −0.54 eV as 0.15 eV. HSE06, which hadn't been chosen beforehand, did better on the same five, with 0.37 eV in a value and 0.16 eV in a change. The barrier for electrons did worse than predicting no change, with a mean error of 1.2 eV on six junctions, whose values were derived from valence offsets and gaps, or from tunnelling fits that their authors call underestimates (Kim et al., 2017 and 2019; Cho et al., 2021). Alloys and the gaps are unchecked.", "properties": {"barrier for holes": {"bar": "missed, with too few cases, an error in a change of 0.43 eV, against a bar of 0.35 and 0.73 for predicting no change, and an error in a value of 0.58 eV, against a bar of 0.17", "least_change_taken_as_resolved": "0.75 eV"}}, "failed": {"barrier for electrons": "an error in a change of 0.83 eV, against a bar of 0.13 and 0.27 for predicting no change"}}, "warnings": "An alloy is one small ordered cell, the interfaces are undoped, and the atoms don't vibrate. Whether a layer could be grown, or would relax its strain, separate or take another structure, is untested. Each bulk layer keeps a centre of inversion, so a ferroelectric is calculated unpolarised. The superlattice's free planes can polarise. In five junctions with a titanate, barring their moves in the plane changed the r²SCAN line-up by up to 0.05 eV. Relaxed in the DFT code's r²SCAN, eleven alloys' lattice constants lay from 0.1% below to 0.8% above the interpolated ones, so an alloy's strains can be out by that much. Two B cations in equal amounts are in rock-salt order, whose gap may be far from a random alloy's. The layers share an AO plane at one interface and a BO₂ plane at the other, and the barriers are the mean of the two. Those planes leave no charge even where the cations' valences differ, so any electron gas is left out.", "definitions": "The barrier for electrons is the second layer's conduction edge less the first's, and that for holes is the first's valence edge less the second's. Of the four methods, the last is the result, and the only one that the check against measurements speaks of. The substrate only sets the lattice in the plane. Strain is positive under tension, against a lattice that in an alloy is interpolated linearly between calculated ones.", "barriers_from_the_first_layer_into_the_second_eV": {"r²SCAN": {"electrons": -0.697, "holes": -0.416}, "HSE06": {"electrons": -0.844, "holes": -0.426}, "dielectric-dependent hybrid": {"electrons": -0.905, "holes": -0.622}, "that hybrid with spin–orbit coupling": {"electrons": -0.941, "holes": -0.636}}, "calculated_alignment": "straddling (type I)", "layers": [{"material": "CaSn₀.₇₅Ti₀.₂₅O₃", "is_an_ordered_model_of_an_alloy": true, "strains_along_the_cell_vectors_in_the_plane_percent": [0.81, 0.81], "principal_strains_in_the_plane_percent": [0.81, 0.81], "strain_along_the_growth_percent": -0.57, "mean_bonds_A": {"Sn–O": 2.063, "Ti–O": 1.983}, "mean_B_O_B_angles_degrees": {"in the plane": 149.7, "across the plane": 147.3}, "electronic_permittivity_r2scan": 4.25, "share_of_exact_exchange": 0.235, "orbitals_of_the_edges_r2scan": {"valence": {"O 2p": 0.989}, "conduction": {"O 2s": 0.038, "O 2p": 0.11, "Sn 5s": 0.098, "Sn 5p": 0.014, "Ti 3d": 0.732, "Ca 4s": 0.007}}, "gap_eV": {"r²SCAN": 3.699, "HSE06": 4.854, "dielectric-dependent hybrid": 5.452, "that hybrid with spin–orbit coupling": 5.451}, "structure_before_relaxing_A": {"symbols": ["O", "O", "O", "O", "O", "O", "O", "O", "O", "O", "O", "O", "Sn", "Sn", "Sn", "Ti", "Ca", "Ca", "Ca", "Ca"], "cell": [[5.59, 0.0, 0.0], [0.0, 5.59, 0.0], [0.0, 0.0, 7.803066]], "positions": [[1.25775, 1.53725, -0.195097], [4.05275, 1.25775, 0.195097], [1.53725, 4.33225, -0.195097], [4.33225, 4.05275, 0.195097], [0.279471, 0.0, 1.950767], [2.515529, 2.795, 1.950767], [1.25775, 1.53725, 4.09663], [4.05275, 1.25775, 3.706436], [1.53725, 4.33225, 4.09663], [4.33225, 4.05275, 3.706436], [-0.279471, 0.0, 5.8523], [3.074471, 2.795, 5.8523], [0.0, 0.0, 0.0], [2.795, 2.795, 0.0], [0.0, 0.0, 3.901533], [2.795, 2.795, 3.901533], [2.795, 0.0, 1.950767], [0.0, 2.795, 1.950767], [2.795, 0.0, 5.8523], [0.0, 2.795, 5.8523]]}, "structure_after_relaxing_A": {"symbols": ["O", "O", "O", "O", "O", "O", "O", "O", "O", "O", "O", "O", "Sn", "Sn", "Sn", "Ti", "Ca", "Ca", "Ca", "Ca"], "cell": [[5.59, 0.0, 0.0], [0.0, 5.59, 0.0], [0.003307, 0.022712, 7.796615]], "positions": [[1.113982, 1.698449, 7.36732], [3.904736, 1.117764, 0.410786], [1.688571, 4.494948, 7.385828], [4.479325, 3.914263, 0.429294], [0.569036, 0.202582, 1.954776], [2.279647, 2.966266, 2.00483], [1.203493, 1.668355, 4.265779], [3.926374, 1.213346, 3.528057], [1.666933, 4.399366, 4.268557], [4.389813, 3.944358, 3.530836], [5.024271, -0.17987, 5.841839], [3.31366, 2.646446, 5.791785], [-0.0, 0.0, 0.0], [2.795, 2.795, 0.0], [0.001653, 0.011356, 3.898307], [2.796653, 2.806356, 3.898307], [2.860044, -0.264661, 1.996956], [-0.049977, 2.555348, 2.002095], [2.733263, 0.287373, 5.799659], [0.053283, 3.057364, 5.79452]]}}, {"material": "K₀.₅Ag₀.₅Ta₀.₇₅Sb₀.₂₅O₃", "is_an_ordered_model_of_an_alloy": true, "strains_along_the_cell_vectors_in_the_plane_percent": [0.0, 0.0], "principal_strains_in_the_plane_percent": [0.0, 0.0], "strain_along_the_growth_percent": 0.43, "mean_bonds_A": {"Ta–O": 1.98, "Sb–O": 1.977}, "mean_B_O_B_angles_degrees": {"in the plane": 178.7, "across the plane": 178.2}, "electronic_permittivity_r2scan": 4.89, "share_of_exact_exchange": 0.204, "orbitals_of_the_edges_r2scan": {"valence": {"O 2p": 0.797, "Ag 4d": 0.2}, "conduction": {"Ta 5d": 0.989, "Ag 4d": 0.01}}, "gap_eV": {"r²SCAN": 2.587, "HSE06": 3.584, "dielectric-dependent hybrid": 3.926, "that hybrid with spin–orbit coupling": 3.874}, "structure_before_relaxing_A": {"symbols": ["O", "O", "O", "O", "O", "O", "O", "O", "O", "O", "O", "O", "Ta", "Ta", "Ta", "Sb", "K", "Ag", "K", "Ag"], "cell": [[5.59, 0.0, 0.0], [0.0, 5.59, 0.0], [0.0, 0.0, 7.905]], "positions": [[1.25775, 1.53725, -0.197636], [4.05275, 1.25775, 0.197636], [1.53725, 4.33225, -0.197636], [4.33225, 4.05275, 0.197636], [0.279484, 0.0, 1.97625], [2.515516, 2.795, 1.97625], [1.25775, 1.53725, 4.150136], [4.05275, 1.25775, 3.754864], [1.53725, 4.33225, 4.150136], [4.33225, 4.05275, 3.754864], [-0.279484, 0.0, 5.92875], [3.074484, 2.795, 5.92875], [0.0, 0.0, 0.0], [2.795, 2.795, 0.0], [0.0, 0.0, 3.9525], [2.795, 2.795, 3.9525], [2.795, 0.0, 1.97625], [0.0, 2.795, 1.97625], [2.795, 0.0, 5.92875], [0.0, 2.795, 5.92875]]}, "structure_after_relaxing_A": {"symbols": ["O", "O", "O", "O", "O", "O", "O", "O", "O", "O", "O", "O", "Ta", "Ta", "Ta", "Sb", "K", "Ag", "K", "Ag"], "cell": [[5.59, 0.0, 0.0], [0.0, 5.59, 0.0], [0.00099, 8.1e-05, 7.938865]], "positions": [[1.401436, 1.395054, 7.9181], [4.190244, 1.395684, 0.020089], [1.400747, 4.194397, 7.918776], [4.189555, 4.195026, 0.020766], [0.023884, 0.000707, 1.984912], [2.757884, 2.794482, 1.986907], [1.393592, 1.405446, 3.992218], [4.187773, 1.395625, 3.947622], [1.403217, 4.194456, 3.991243], [4.197399, 4.184635, 3.946647], [5.567106, -0.000626, 5.953954], [2.833107, 2.795598, 5.951958], [0.0, -0.0, 0.0], [2.795, 2.795, 0.0], [0.000495, 4e-05, 3.969433], [2.795495, 2.79504, 3.969433], [2.794741, -4.5e-05, 1.983233], [0.001142, 2.794787, 1.976718], [2.796249, 0.000126, 5.955632], [-0.000152, 2.795293, 5.962147]]}}], "superlattice": {"thicknesses_A": {"CaSn₀.₇₅Ti₀.₂₅O₃": 21.4, "K₀.₅Ag₀.₅Ta₀.₇₅Sb₀.₂₅O₃": 25.8}, "atoms_held": [1, 3, 6, 8, 11, 14, 17, 20, 23, 26, 29, 31, 34, 36, 39, 42, 45, 48, 51, 53, 56, 59, 63, 66, 70, 73, 76, 79, 82, 85, 89, 92, 95, 98, 102, 105, 108, 111, 115, 118], "structure_before_relaxing_A": {"symbols": ["O", "O", "O", "O", "O", "O", "O", "O", "O", "O", "O", "O", "O", "O", "O", "O", "O", "O", "O", "O", "O", "O", "O", "O", "O", "O", "O", "O", "O", "O", "O", "O", "O", "Sn", "Sn", "Sn", "Sn", "Sn", "Sn", "Sn", "Sn", "Ti", "Ti", "Ti", "Ca", "Ca", "Ca", "Ca", "Ca", "Ca", "Ca", "Ca", "Ca", "Ca", "Ca", "O", "O", "O", "O", "O", "O", "O", "O", "O", "O", "O", "O", "O", "O", "O", "O", "O", "O", "O", "O", "O", "O", "O", "O", "O", "O", "O", "O", "O", "O", "O", "O", "O", "O", "O", "O", "O", "O", "O", "Ta", "Ta", "Ta", "Ta", "Ta", "Ta", "Ta", "Ta", "Ta", "Ta", "Sb", "Sb", "Sb", "K", "K", "K", "Ag", "Ag", "Ag", "K", "K", "K", "K", "Ag", "Ag", "Ag"], "cell": [[5.59, 0.0, 0.0], [0.0, 5.59, 0.0], [0.012312, 0.062721, 47.242002]], "positions": [[1.122987, 1.738458, 46.812708], [1.113982, 1.698449, 7.36732], [1.117289, 1.721161, 15.163935], [3.908043, 1.140476, 8.207401], [3.91135, 1.163188, 16.004016], [1.697576, 4.534957, 46.831216], [1.688571, 4.494948, 7.385828], [1.691878, 4.51766, 15.182443], [4.482632, 3.936975, 8.225909], [4.485939, 3.959687, 16.022524], [0.569036, 0.202582, 1.954776], [0.572343, 0.225294, 9.751391], [0.57565, 0.248006, 17.548006], [2.279647, 2.966266, 2.00483], [2.282954, 2.988978, 9.801445], [2.286261, 3.01169, 17.59806], [1.203493, 1.668355, 4.265779], [1.2068, 1.691067, 12.062394], [1.210107, 1.713779, 19.859009], [3.926374, 1.213346, 3.528057], [3.929681, 1.236058, 11.324672], [3.932988, 1.25877, 19.121287], [1.666933, 4.399366, 4.268557], [1.67024, 4.422078, 12.065172], [1.673547, 4.44479, 19.861787], [4.389813, 3.944358, 3.530836], [4.39312, 3.96707, 11.327451], [4.396427, 3.989782, 19.124066], [5.024271, 5.41013, 5.841839], [5.027578, 5.432842, 13.638454], [3.31366, 2.646446, 5.791785], [3.316967, 2.669158, 13.5884], [3.320274, 2.69187, 21.385015], [0.0, -0.0, 0.0], [0.003307, 0.022712, 7.796615], [0.006614, 0.045424, 15.59323], [2.798307, 2.817712, 7.796615], [2.801614, 2.840424, 15.59323], [0.001653, 0.011356, 3.898307], [0.00496, 0.034068, 11.694922], [0.008267, 0.05678, 19.491537], [2.796653, 2.806356, 3.898307], [2.79996, 2.829068, 11.694922], [2.803267, 2.85178, 19.491537], [2.860044, 5.325339, 1.996956], [2.863351, 5.348051, 9.793571], [2.866658, 5.370763, 17.590186], [5.540023, 2.555348, 2.002095], [5.54333, 2.57806, 9.79871], [5.546637, 2.600772, 17.595325], [2.733263, 0.287373, 5.799659], [2.73657, 0.310085, 13.596274], [0.053283, 3.057364, 5.79452], [0.05659, 3.080076, 13.591135], [0.059897, 3.102788, 21.38775], [1.409788, 1.457451, 23.404642], [1.410778, 1.457532, 31.343507], [1.411768, 1.457613, 39.282372], [4.199586, 1.458162, 23.445496], [4.200576, 1.458243, 31.384361], [4.201566, 1.458324, 39.323226], [4.190244, 1.395684, 0.020089], [1.409099, 4.256794, 23.405318], [1.410089, 4.256875, 31.344183], [1.411079, 4.256956, 39.283048], [4.198897, 4.257504, 23.446173], [4.199887, 4.257585, 31.385038], [4.200877, 4.257666, 39.323903], [4.189555, 4.195026, 0.020766], [0.033226, 0.063185, 25.410319], [0.034216, 0.063266, 33.349184], [0.035206, 0.063347, 41.288049], [2.767226, 2.85696, 25.412314], [2.768216, 2.857041, 33.351179], [2.769206, 2.857122, 41.290044], [1.402934, 1.467924, 27.417625], [1.403924, 1.468005, 35.35649], [1.404914, 1.468086, 43.295355], [4.197115, 1.458103, 27.373029], [4.198105, 1.458184, 35.311894], [4.199095, 1.458265, 43.250759], [1.412559, 4.256934, 27.41665], [1.413549, 4.257015, 35.355515], [1.414539, 4.257096, 43.29438], [4.206741, 4.247113, 27.372054], [4.207731, 4.247194, 35.310919], [4.208721, 4.247275, 43.249784], [5.575458, 0.061771, 21.440496], [5.576448, 0.061852, 29.379361], [5.577438, 0.061933, 37.318226], [5.578428, 0.062014, 45.257091], [2.842449, 2.858076, 29.377365], [2.843439, 2.858157, 37.31623], [2.844429, 2.858238, 45.255095], [0.009342, 0.062478, 23.425407], [0.010332, 0.062559, 31.364272], [0.011322, 0.06264, 39.303137], [2.804342, 2.857478, 23.425407], [2.805332, 2.857559, 31.364272], [2.806322, 2.85764, 39.303137], [2.795, 2.795, -0.0], [0.009837, 0.062518, 27.39484], [0.010827, 0.062599, 35.333705], [0.011817, 0.06268, 43.27257], [2.804837, 2.857518, 27.39484], [2.805827, 2.857599, 35.333705], [2.806817, 2.85768, 43.27257], [2.804083, 0.062433, 25.40864], [2.805073, 0.062514, 33.347505], [2.806063, 0.062595, 41.28637], [0.010484, 2.857265, 25.402125], [0.011474, 2.857346, 33.34099], [0.012464, 2.857427, 41.279855], [2.804601, 0.062523, 21.442174], [2.805591, 0.062604, 29.381039], [2.806581, 0.062685, 37.319904], [2.807571, 0.062766, 45.258769], [0.00919, 2.857771, 29.387554], [0.01018, 2.857852, 37.326419], [5.60117, 2.857933, 45.265284]]}, "structure_after_relaxing_A": {"symbols": ["O", "O", "O", "O", "O", "O", "O", "O", "O", "O", "O", "O", "O", "O", "O", "O", "O", "O", "O", "O", "O", "O", "O", "O", "O", "O", "O", "O", "O", "O", "O", "O", "O", "Sn", "Sn", "Sn", "Sn", "Sn", "Sn", "Sn", "Sn", "Ti", "Ti", "Ti", "Ca", "Ca", "Ca", "Ca", "Ca", "Ca", "Ca", "Ca", "Ca", "Ca", "Ca", "O", "O", "O", "O", "O", "O", "O", "O", "O", "O", "O", "O", "O", "O", "O", "O", "O", "O", "O", "O", "O", "O", "O", "O", "O", "O", "O", "O", "O", "O", "O", "O", "O", "O", "O", "O", "O", "O", "O", "Ta", "Ta", "Ta", "Ta", "Ta", "Ta", "Ta", "Ta", "Ta", "Ta", "Sb", "Sb", "Sb", "K", "K", "K", "Ag", "Ag", "Ag", "K", "K", "K", "K", "Ag", "Ag", "Ag"], "cell": [[5.59, 0.0, 0.0], [0.0, 5.59, 0.0], [0.012312, 0.062721, 47.242002]], "positions": [[1.144175, 1.79471, 47.019206], [1.113982, 1.698449, 7.36732], [1.122216, 1.714265, 15.135775], [3.908043, 1.140476, 8.207401], [3.894384, 1.159222, 15.996122], [1.683674, 4.5057, 47.20276], [1.688571, 4.494948, 7.385828], [1.683492, 4.516118, 15.190616], [4.482632, 3.936975, 8.225909], [4.473384, 3.96803, 16.04093], [0.487664, 0.233913, 1.960984], [0.572343, 0.225294, 9.751391], [0.548853, 0.275407, 17.543673], [2.362573, 2.868597, 1.981601], [2.282954, 2.988978, 9.801445], [2.293697, 2.970743, 17.578332], [1.193851, 1.675191, 4.267378], [1.2068, 1.691067, 12.062394], [1.137208, 1.747738, 19.822084], [3.899099, 1.200081, 3.553016], [3.929681, 1.236058, 11.324672], [3.94564, 1.324344, 19.159993], [1.662678, 4.404149, 4.217948], [1.67024, 4.422078, 12.065172], [1.536469, 4.342888, 19.700089], [4.384042, 3.938194, 3.521462], [4.39312, 3.96707, 11.327451], [4.314966, 4.045347, 19.203437], [5.022165, 5.402984, 5.842359], [5.027578, 5.432842, 13.638454], [3.31182, 2.653651, 5.790664], [3.316967, 2.669158, 13.5884], [3.128403, 2.881905, 21.495569], [-0.014866, 0.002856, -0.015248], [0.003307, 0.022712, 7.796615], [-0.001665, 0.056994, 15.595866], [2.798307, 2.817712, 7.796615], [2.79833, 2.839915, 15.580396], [-0.016529, 0.023332, 3.900097], [0.00496, 0.034068, 11.694922], [-0.022554, 0.069034, 19.490949], [2.811249, 2.801919, 3.906393], [2.79996, 2.829068, 11.694922], [2.689167, 2.846013, 19.44908], [2.811803, 5.361165, 1.984192], [2.863351, 5.348051, 9.793571], [2.845439, 5.389326, 17.605312], [5.5494, 2.597671, 1.947], [5.54333, 2.57806, 9.79871], [5.511319, 2.644383, 17.660633], [2.725057, 0.284822, 5.78839], [2.73657, 0.310085, 13.596274], [0.056798, 3.059142, 5.793474], [0.05659, 3.080076, 13.591135], [-0.01132, 3.066905, 21.39253], [1.26625, 1.592626, 23.198935], [1.410778, 1.457532, 31.343507], [1.404385, 1.465422, 39.24258], [4.085436, 1.333346, 23.516732], [4.200576, 1.458243, 31.384361], [4.193898, 1.453717, 39.336034], [3.93479, 1.252203, 0.352667], [1.492484, 4.326679, 23.300992], [1.410089, 4.256875, 31.344183], [1.419674, 4.268246, 39.267969], [4.35366, 4.098748, 23.610659], [4.199887, 4.257585, 31.385038], [4.209325, 4.249461, 39.358569], [4.329611, 4.012974, 0.414636], [0.132885, 0.117111, 25.414641], [0.034216, 0.063266, 33.349184], [0.098986, 0.104932, 41.289323], [2.616056, 2.817602, 25.422815], [2.768216, 2.857041, 33.351179], [2.677996, 2.829301, 41.287435], [1.38149, 1.478691, 27.506672], [1.403924, 1.468005, 35.35649], [1.384355, 1.512761, 43.406955], [4.17784, 1.4375, 27.346655], [4.198105, 1.458184, 35.311894], [4.173199, 1.422625, 43.196621], [1.421669, 4.273713, 27.458967], [1.413549, 4.257015, 35.355515], [1.47875, 4.301411, 43.337626], [4.220095, 4.230228, 27.303104], [4.207731, 4.247194, 35.310919], [4.263557, 4.202344, 43.104332], [5.363986, -0.106847, 21.520696], [5.545567, 0.04483, 29.381794], [5.577438, 0.061933, 37.318226], [5.439729, -0.0424, 45.223398], [2.88684, 2.869373, 29.375089], [2.843439, 2.858157, 37.31623], [3.073168, 2.901894, 45.267216], [0.002486, 0.128108, 23.452828], [0.010332, 0.062559, 31.364272], [0.018522, 0.062783, 39.308187], [2.830981, 2.90568, 23.402985], [2.805332, 2.857559, 31.364272], [2.802521, 2.853128, 39.303765], [2.737123, 2.812315, -0.008475], [0.014729, 0.063782, 27.411901], [0.010827, 0.062599, 35.333705], [0.013818, 0.063403, 43.279003], [2.797068, 2.852021, 27.391332], [2.805827, 2.857599, 35.333705], [2.824774, 2.864208, 43.265843], [2.807301, 0.046124, 25.435997], [2.805073, 0.062514, 33.347505], [2.810234, 0.059457, 41.27704], [0.032143, 2.868886, 25.453444], [0.011474, 2.857346, 33.34099], [0.019967, 2.855262, 41.270923], [2.775875, 0.150529, 21.413149], [2.808098, 0.06099, 29.389237], [2.806581, 0.062685, 37.319904], [2.800586, 0.11703, 45.227759], [0.003293, 2.858102, 29.395235], [0.01018, 2.857852, 37.326419], [5.590484, 2.902189, 45.2052]]}}, "run_times": ["r²SCAN relaxation of a strained layer in the DFT code, 4 runs (20 atoms): 79 to 145 s each on 16 vCPUs (AMD EPYC, Intel Xeon).", "r²SCAN bands and permittivity of a strained layer in the DFT code, 2 runs (20 atoms): 133 to 251 s each on 16 vCPUs (Intel Xeon).", "r²SCAN, HSE06, dielectric-dependent hybrid and spin–orbit levels of a strained layer in the DFT code, 2 runs (20 atoms): 143 to 217 s each on 16 vCPUs (AMD EPYC).", "r²SCAN relaxation of the superlattice (120 atoms): 497 s on 16 vCPUs (Intel Xeon)."]}